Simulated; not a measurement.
{"formula": "MgTiN2", "space_group": "R-3m", "property": "refractive index and optical absorption", "method": {"name": "r²SCAN by independent particles, moved to HSE06's gap, without excitons, local fields, phonons or spin–orbit coupling", "program": "dft", "known_error": "In our tests on 54 crystals with direct gaps over 1.2 eV, it missed the refractive index measured below the gap by 3% on average, while Abbe numbers were about a quarter too high, and absorption near the edge was often only half the measured."}, "notes": ["The onsets share the error of HSE06's gap. In our tests on 150 semiconductors to which it gave 1 to 4 eV, HSE06 missed the measured gap by 0.3 eV on average, and was up to about 1 eV too narrow in ionic ones."], "caution": "Some of these results are doubtful; see the notes after them.", "values": {"refractive_index_at_long_wavelengths": 2.96, "electronic_permittivity": 8.76, "refractive_index_at_589_nm": 3.34, "refractive_index_at_589_nm_by_polarisation": {"across c": 3.53, "along c": 2.91}, "birefringence_at_long_wavelengths": 0.418, "birefringence_at_589_nm": 0.626, "abbe_number": null, "onset_of_direct_absorption_at_1_per_μm_eV": 2.56, "onset_above_band_gap_eV": 1.27, "onset_of_direct_absorption_at_10_per_μm_eV": 2.78, "direct_absorption_at_589_nm_per_μm": 0, "efficiency_of_an_ideal_solar_cell_0.5_μm_thick_by_direct_absorption_percent": 4.7}, "structure": {"cell": {"a": 3.01, "c": 14.938}, "sites": [["Mg", "3a", 0, 0, 0], ["Ti", "3b", 0, 0, 0.5], ["N", "6c", 0, 0, 0.2431]], "relaxed_in": "r²SCAN", "starting_structure": "a calculated one from the Materials Project"}, "ground_state": {"method": "r²SCAN", "program": "dft", "energy_above_hull_meV_per_atom": 0, "magnetic_order": "none"}, "notes_on_the_results": {"notes": ["Every transition is moved up by 0.84 eV, which makes the least direct gap 2.56 eV, as in HSE06. The band gap in HSE06 is 1.29 eV, and without phonons nothing is absorbed between the two.", "The transition across r²SCAN's least direct gap, at Γ, is allowed: its Kane energy 2|p|²/m is 2.3 eV, as a mean over polarisations (3.3 across c and 0.07 along c). Several states lie at each end, and the Kane energy is summed over those at one end.", "Some polarisation reaches 1 per μm at 2.56 eV, and at 3.03 eV all of them do, a spread of 0.47 eV. By axis, it is first reached at 2.56 eV across c and 3.03 eV along c.", "Up to 10 eV, the mean ε₂, smoothed, has peaks of 18 at 3.6 eV, 6.0 at 5.5 eV, 12 at 6.6 eV and 10 at 7.7 eV.", "The mean index rises by 0.5810 from 656 to 486 nm, for an Abbe number of 4.0, which doesn't count, since the crystal absorbs at or near those wavelengths.", "Sunlight (AM1.5G) offers 36.2 mA/cm² above the band gap of 1.29 eV, of which a film 500 nm thick on a mirror, with no reflection at its front, absorbs 5.5. With only the radiative loss of a perfect absorber with that gap, a film's efficiency would be 4.7%. That counts only direct absorption. With so indirect a gap a real film also absorbs with a phonon's help, as silicon does, and could be far more efficient.", "The remaining notes are on the crystal's structure and ground state.", "Learned potentials relaxed some other structures of this formula and put them higher, and DFT didn't calculate them, so one may still be lower.", "At its size, the gap in r²SCAN is typically 20 to 40% too narrow, by our tests, and can be under half the real one."]}, "run_times": {"this_property": ["HSE06 single point (4 atoms, 392 k-points): 7 s on 16 vCPUs (AMD EPYC).", "r²SCAN single point with independent-particle optics, 2 runs (4 atoms, 864 k-points): 4 s (1 k-point for the optics, 12 empty bands) and 2.2 min (16 empty bands) on 4 vCPUs (AMD EPYC).", "Together these used 11 vCPU-minutes."]}}